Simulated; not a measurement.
{"formula": "RuO2F", "space_group": "Pnna", "property": "band gap and magnetic moments under pressure", "method": {"name": "r²SCAN, from cells of slightly less and more volume with the shape and atoms relaxed, at 0 K", "program": "dft", "known_error": "In our tests of r²SCAN on nine mostly stiff crystals without moments, the gap's dE/d ln V was on average 1.0 eV from the measured one and its dE/dP 7 meV per GPa, though a soft crystal's error per GPa can be many times that, and those tests say nothing of a magnet's slopes."}, "notes": ["The remaining notes are on the crystal's structure and ground state.", "r²SCAN can choose the wrong magnetic order, or give one to a crystal that really has none."], "caution": "The crystal's structure or ground state is in some doubt; see the notes after the results.", "values": {"gap_slope_with_pressure_meV_per_GPa": -30.0, "gap_slope_with_log_volume_eV": 1.19, "least_direct_gap_slope_with_log_volume_eV": 1.52, "log_moment_slope_with_log_volume": 0.05, "hydrostatic_bulk_modulus_GPa": 39.5}, "structure": {"cell": {"a": 5.279, "b": 4.712, "c": 8.574}, "sites": [["Ru", "4c", 0.25, 0, 0.0744], ["O", "8e", 0.0616, 0.2088, 0.9339], ["F", "4d", 0.1146, 0.25, 0.25]], "relaxed_in": "r²SCAN", "starting_structure": "a calculated one from the Alexandria database"}, "ground_state": {"method": "r²SCAN", "program": "dft", "energy_above_hull_meV_per_atom": 67, "band_gap_eV": 1.06, "magnetic_order": "antiferromagnetic"}, "notes_on_the_results": {"notes": ["With 2% less and more volume (steps of 0.02 in ln V), and the shape and atoms relaxed, in the same magnetic order, the pressure changes by +0.84 and −0.74 GPa, which is a bulk modulus of 39.5 GPa. Each 1% of volume changes a by 0.05%, b by 0.84% and c by 0.11%.", "The r²SCAN gap changes by −24 meV when squeezed and by +24 meV when stretched, so dE/d ln V is 1.19 eV and dE/dP is −30.0 meV per GPa.", "The least direct gap changes by −31 meV when squeezed and by +30 meV when stretched, so its dE/d ln V is 1.52 eV and its dE/dP is −38.5 meV per GPa.", "The integral of the spin density's size, which is 0.49 μB per atom, changes by −0.10% when squeezed and by +0.10% when stretched, so d ln m/d ln V is 0.05.", "The remaining notes are on the crystal's structure and ground state.", "Without a U, the gap in r²SCAN of a compound with moments on an open d shell can be several times too narrow.", "The ground state leaves out spin–orbit coupling, which is strong on Ru, and can change or remove the moments, and with them the order and any gap."]}, "run_times": {"this_property": ["r²SCAN relaxation in a fixed cell, 6 runs (16 atoms, 180 k-points, spin-polarised): from 22 s (2 steps) to 1.8 min (4 steps) on 16 vCPUs, summing to 4.1 min.", "r²SCAN single point with band energies, 3 runs (16 atoms, 180 k-points, bands at 56 k-points, spin-polarised): 22 to 37 s each on 16 vCPUs, summing to 82 s.", "Together these used 88 vCPU-minutes."]}}